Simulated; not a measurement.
{"property": "migration barrier of a dopant or an impurity", "host": "W", "host_structure": "bcc", "guest": "Ru", "defect": "Ru on a site of W, paired with a vacancy of W", "definition": "The highest point of the lowest path that was found on which the guest can travel without end in at least one direction, counted from the defect's lowest form (a form is a relaxed local minimum). As for diffusion in equilibrium, the path needn't pass through that form, though a guest that starts there has to get out of it first. Only paths on which the vacancy stays within 4.5 Å of the guest's site count, so the path has any way that the vacancy needs round the guest as well as their exchange. It leaves out the energy to form the vacancy.", "method": "Plane-wave PAW DFT in our DFT code, on the host's r²SCAN lattice, with the supercell fixed and all atoms free. Forms were relaxed from many starts and joined by climbing-image elastic bands, in r²SCAN at 420 eV, in 128 sites with 2×2×2 k-points. In all it took 11 relaxations and 11 bands in r²SCAN. r²SCAN's barrier is from single points on the deciding structures, at 520 eV with 4×4×4 k-points. It has no spin polarisation. There is no zero-point, thermal, spin–orbit or added dispersion term.", "known_errors": "r²SCAN missed 10 measured activation energies of solutes in Cu and Al by 0.23 eV on average (at worst 0.56 too low). No other host was checked. The search can miss a lower form or path. A second one, with other random starts and twice the effort, moved 3 of 97 barriers by over 0.1 eV. VASP, on the same structures, came within 0.02 eV of 18 r²SCAN barriers of closed-shell defects in hosts with a gap, on average, and 0.11 at worst.", "migration_barrier_eV": {"r2SCAN": 1.86}, "r2SCAN_barrier_is_for_travel": "in all three dimensions", "highest_hop_in_which_the_guest_moves": {"top_over_the_lowest_form_eV": {"r2SCAN": 1.5}, "top_over_its_own_lower_end_in_r2SCAN_as_relaxed_eV": 1.24}, "diffusion_by_thermal_vacancies": {"about": "The activation energy is the formation energy, less the binding (positive if they attract), plus the migration barrier, all in r²SCAN.", "r2SCAN_vacancy_formation_eV": 3.67, "r2SCAN_binding_of_the_lowest_pair_eV": 0.5, "r2SCAN_activation_energy_eV": 5.03}, "directions": {"about": "These are r²SCAN's as relaxed, and those by extent count from form A. Directions and planes are in the conventional cell, and stand for their equivalents, which together may span more dimensions than one path does. All but the lowest had a lighter search, and so are upper bounds.", "r2SCAN_barriers_by_extent_of_travel_eV": {"in all three dimensions": 1.67}}, "path": {"about": "Structures and energies here are r²SCAN's as relaxed, before the final single points, and energies count from form A. A letter stands for all of a form's copies by symmetry, and a hop may be taken either way. Up to five of the lowest forms are listed, with those on the path. Other atoms than those named may lie well off their sites.", "forms": {"A": {"r2SCAN_energy_eV": 0.0, "is": "Ru on a site of W, with a site of W empty 2.7 Å from its own. Nearest to the guest are 7 W at 2.70 to 2.74 Å and 6 W at 3.15 Å."}, "B": {"r2SCAN_energy_eV": 0.31, "is": "Ru on a site of W, with a site of W empty 3.2 Å from its own. Nearest to the guest are 8 W at 2.71 to 2.78 Å and 5 W at 3.14 to 3.21 Å."}, "C": {"r2SCAN_energy_eV": 0.51, "is": "Ru on a site of W, with a site of W empty 4.5 Å from its own. Nearest to the guest are 8 W at 2.75 to 2.76 Å and 6 W at 3.13 to 3.15 Å."}}, "hops": [{"hop": 1, "between": ["A", "B"], "largest_moves": "W by 2.7 Å", "r2SCAN_energies_along_it_eV": [0.0, 0.55, 1.4, 1.67, 1.63, 1.48, 0.72, 0.31], "is_the_highest": true}, {"hop": 2, "between": ["A", "A"], "largest_moves": "Ru by 2.8 Å", "r2SCAN_energies_along_it_eV": [0.0, 0.35, 0.85, 1.16, 1.24, 1.1, 0.49, 0.0]}], "a_sequence_of_hops_that_repeats": [1, 1, 2], "at_the_highest_saddle": "Nearest to the guest are 8 W at 2.65 to 2.82 Å and 5 W at 3.11 to 3.15 Å."}, "r2SCAN_as_relaxed_by_sites_in_the_supercell_eV": {"128": 1.67}, "structures": {"about": "The cells are the host's r²SCAN ones. The atoms are those within 4.5 Å of the guest, in Å from it, as r²SCAN relaxed them. The saddle needn't lie beside the lowest form.", "space_group": "Im-3m (229)", "conventional_cell_ang": [[3.169, 0.0, 0.0], [0.0, 3.169, 0.0], [0.0, 0.0, 3.169]], "supercell_ang": [[0.0, 12.676, 0.0], [12.676, 0.0, 0.0], [0.0, 0.0, -12.676]], "lowest_form": ["Ru 0.00 0.00 0.00", "W -1.56 -1.56 1.56", "W 1.59 -1.54 -1.59", "W 1.59 1.59 1.54", "W -1.54 1.59 -1.59", "W -1.57 -1.57 -1.61", "W 1.61 -1.57 1.57", "W -1.57 1.61 1.57", "W 3.15 0.03 -0.03", "W 0.03 0.03 -3.15", "W 0.02 3.15 -0.03", "W 0.01 -3.15 -0.01", "W 0.01 0.01 3.15", "W -3.15 0.01 -0.01", "W 0.01 -3.15 3.15", "W -3.15 -3.15 -0.01", "W -3.15 0.01 3.15", "W 3.16 0.01 -3.16", "W 3.16 3.16 -0.01", "W 0.01 3.16 -3.16", "W 3.17 -3.16 -0.01", "W 0.01 -3.16 -3.17", "W 3.17 0.01 3.16", "W -3.16 0.01 -3.17", "W 0.01 3.17 3.16", "W -3.16 3.17 -0.01"], "highest_saddle": ["Ru 0.00 0.00 0.00", "W 2.47 0.68 -0.68", "W -1.50 1.59 -1.59", "W -1.53 -1.58 1.58", "W -1.52 -1.58 -1.60", "W -1.52 1.60 1.58", "W 1.67 -1.53 1.53", "W 1.63 -1.64 -1.62", "W 1.63 1.62 1.64", "W -3.11 0.01 -0.01", "W 0.11 0.02 -3.11", "W 0.11 3.11 -0.02", "W 0.06 -3.15 0.00", "W 0.06 0.00 3.15", "W -3.10 -3.16 -0.01", "W -3.10 0.01 3.16", "W -3.09 0.00 -3.17", "W -3.09 3.17 0.00", "W 0.07 -3.15 3.15", "W 0.07 3.16 -3.16", "W 0.06 -3.17 -3.18", "W 0.06 3.18 3.17", "W 3.23 -3.13 -0.01", "W 3.23 0.01 3.13"]}, "warnings_in_any_run_including_those_set_aside": {"cutoff_below_recommended": "The cutoff of 420 eV is below the recommended 500 eV."}, "run_times": ["a stretch of the search, which is many r²SCAN relaxations and elastic bands, in our DFT code, 3 runs (127 atoms): 835 to 6,705 s each on 32 vCPUs (AMD EPYC).", "r²SCAN single point, at the higher cutoff and on the finer mesh, in our DFT code, 3 runs (127 atoms): 251 to 395 s each on 16 vCPUs (AMD EPYC).", "r²SCAN single point, at the higher cutoff and on the finer mesh, in our DFT code, 3 runs (127 atoms): 644 to 810 s each on 32 vCPUs (AMD EPYC, Intel Xeon).", "r²SCAN relaxation and single point of a cell without the pair, in our DFT code, 3 runs (127 to 128 atoms): 449 to 476 s each on 16 vCPUs (AMD EPYC).", "r²SCAN relaxation and single point of a cell without the pair, in our DFT code, 3 runs (127 to 128 atoms): 595 to 957 s each on 32 vCPUs (AMD EPYC)."]}